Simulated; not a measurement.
{"material": "amorphous SiO₂/largely crystalline HfO₂ with an oxide layer of 50% Lu and 50% Y", "family": "dipole layers between amorphous silica and largely crystalline hafnia", "design": {"dopant": "Lu", "codopant": "Y", "share": 50}, "added_cations_1e14_per_cm2": {"Lu": 3.63, "Y": 3.63}, "method": "Learned potentials made this structure. NEP89 quenched the two films, and PET-MAD relaxed them, and then, with every mass set to 25 u, melted the middle of the stack at 5000 K, held it at 3200 K for 4.5 ps, cooled it to 1400 K in 9 ps and then to 100 K, and relaxed it. r²SCAN at 500 eV (PAW, Γ point, dipole correction) then relaxed it for up to 12 steps, towards 0.12 eV/Å. Atoms tagged 0 stayed where the potentials put them, and those tagged 2 moved as one body. The undoped stacks' and crystalline oxides' values were calculated beforehand in the DFT code, with the same PAW files. A threshold shift is the vacuum step of a blank, which is the same stack with a layer of HfO₂, less this stack's.", "check_against_measurements": "This method missed its check: for six elements, differences between mean shifts were 0.32 V off, where 0.25 was allowed and predicting no change gives 0.44. That supports a large change's direction, and not its size. The other quantities are unchecked. No measured shift was compared for Lu. Measured with Y alone, in other stacks: −0.14 V for 0.1 nm of its oxide, and −0.22 V for 0.7 nm (Zheng et al., IEEE Transactions on Electron Devices, 2022).", "limits": "There is no silicon channel, gate metal or fixed charge, and the layer was put at the interface by hand. The potentials have no explicit long-range electrostatics. PET-MAD's energies favour large dipoles more than r²SCAN's do, so it probably exaggerates differences between layers. The slab's free faces can set its gap. The melt's height is fixed by an assumed volume for each oxide, which the added thickness mostly repeats.", "note": "This is one small glass. Its step scatters from glass to glass by 0.6 to 1.2 V, depending on the layer, so only the mean of many is a prediction. A state's shares are as the DFT code divides it among the atoms, and another division would give other shares.", "zero_of_the_shifts": "The blank only adds HfO₂ to HfO₂, which should shift nothing, yet its vacuum step lies 0.26 ± 0.05 V from that of the stack with no layer, for an unknown cause. So the zero of these shifts is unsure by about that much, and those from the blank were mostly more negative than the measured ones.", "threshold_shift_of_all_cells_V": {"mean": -0.373, "standard_error": 0.077, "cells": 128, "mean_from_the_stack_with_no_layer": -0.108}, "r2SCAN": {"vacuum_step_hafnia_less_silica_eV": -0.815, "slab_gap_eV": 4.012, "highest_filled_state_shares": {"Si": 0.0, "O": 0.95, "Hf": 0.05, "Y": 0.0, "Lu": 0.0}, "lowest_empty_state_shares": {"Si": 0.04, "O": 0.54, "Hf": 0.1, "Y": 0.3, "Lu": 0.03}, "threshold_shift_V": -0.577, "largest_force_left_eV_per_angstrom": 0.109, "dopants": {"Lu": {"effective_coordination_number": 5.36, "oxygen_bond_angstrom": 2.207, "share_of_its_oxygens_on_Si": 0.61, "share_of_its_oxygens_on_Hf": 0.48}, "Y": {"effective_coordination_number": 4.85, "oxygen_bond_angstrom": 2.267, "share_of_its_oxygens_on_Si": 0.5, "share_of_its_oxygens_on_Hf": 0.5}}, "Si_O_Si_bridges": 40, "oxygens_on_one_Si": 16, "O_O_bonds": 0}, "structure_from_the_learned_potentials": {"cell_angstrom": [10.5, 10.5, 29.0], "elements": "Si O O O O O O O O O Si Si O Si O O O O O Si O O Si Si Si O O Si O O O O O Si Si Si Si O O O Si O Si O O Si O Si O O O O O O O Si Si O O Si O Si Si O O Si O O O O O Si Hf Hf O Hf Hf O O O Hf O Hf O O O O O O O O O O O Hf Hf O O O O O O O O O O O Hf O O O Hf O Hf Hf O Hf O O Hf O Hf Hf O O Hf O O Hf O O Hf Hf O Hf O O O Hf O Hf O O Hf O O O O O Y Y Lu O Y Lu O O O O Y O Lu Lu O", "tags": "01001000000011111010000110011010001111010101011010101011001001100001111011121212221222222221112211222112122112121211121212221112211121211112122111111111111111111111", "positions_angstrom": [[1.001, 0.464, 6.149], [1.15, 9.575, 10.003], [0.733, 9.462, 5.522], [10.414, 1.648, 5.807], [0.072, 10.259, 16.047], [9.079, 9.995, 8.486], [3.467, 5.588, 7.361], [7.79, 6.24, 5.161], [2.524, 7.428, 5.536], [0.857, 7.606, 7.474], [3.625, 1.691, 6.612], [9.263, 5.832, 5.743], [6.021, 10.222, 13.662], [2.465, 10.12, 10.907], [7.288, 1.652, 14.976], [6.357, 4.178, 11.308], [7.557, 6.624, 11.379], [1.061, 4.887, 7.71], [10.043, 1.726, 12.396], [0.24, 6.236, 8.103], [2.949, 3.075, 7.099], [9.174, 3.035, 7.84], [0.988, 7.881, 5.871], [7.795, 5.022, 11.176], [3.057, 5.585, 14.884], [4.939, 6.402, 5.212], [7.831, 2.153, 5.782], [0.534, 1.937, 11.185], [0.377, 6.064, 9.724], [4.55, 7.909, 7.293], [5.143, 1.888, 10.205], [6.599, 3.22, 7.84], [0.977, 0.293, 7.754], [2.572, 4.368, 7.973], [6.143, 1.316, 13.884], [0.103, 10.467, 9.054], [1.365, 4.958, 10.506], [7.296, 9.002, 10.35], [10.41, 6.859, 5.151], [5.462, 7.863, 12.068], [3.802, 6.824, 6.328], [7.696, 2.343, 10.059], [9.294, 2.764, 6.217], [8.159, 4.792, 9.592], [5.089, 1.95, 5.945], [6.443, 7.677, 10.823], [2.673, 4.475, 9.595], [7.906, 3.385, 8.817], [9.185, 4.455, 15.039], [3.947, 0.714, 7.846], [2.78, 9.2, 12.228], [9.305, 6.053, 7.368], [10.333, 1.325, 9.85], [6.349, 5.993, 7.322], [1.748, 5.777, 11.841], [6.386, 2.57, 10.996], [7.565, 9.588, 8.816], [6.233, 4.165, 5.386], [8.865, 4.584, 12.295], [6.339, 5.727, 5.716], [6.504, 0.295, 8.591], [4.908, 0.606, 9.17], [0.793, 1.028, 15.427], [2.498, 0.951, 5.701], [7.126, 8.416, 7.797], [6.422, 2.822, 6.253], [9.533, 4.225, 5.491], [0.702, 3.546, 10.923], [5.597, 7.105, 9.581], [4.2, 5.485, 13.758], [3.941, 10.134, 10.092], [5.906, 7.376, 8.028], [1.609, 2.994, 19.769], [0.144, 5.788, 18.584], [8.735, 9.844, 18.184], [8.77, 7.049, 23.42], [5.557, 8.068, 19.825], [1.766, 8.303, 21.836], [5.254, 8.912, 17.937], [1.769, 0.329, 22.031], [3.519, 9.716, 22.32], [5.268, 8.304, 21.838], [5.46, 7.364, 16.564], [0.022, 5.899, 23.844], [3.518, 3.092, 23.791], [8.769, 5.577, 22.034], [0.019, 8.339, 23.793], [5.267, 3.053, 21.835], [7.015, 3.091, 23.79], [7.018, 8.342, 23.796], [3.52, 0.652, 23.844], [9.118, 4.493, 17.907], [3.511, 4.279, 20.081], [1.355, 1.869, 16.799], [3.519, 4.464, 22.32], [0.019, 9.714, 22.322], [8.909, 7.049, 18.029], [4.797, 8.108, 14.802], [0.019, 3.091, 23.789], [7.018, 0.652, 23.849], [1.769, 3.054, 21.835], [10.322, 2.23, 14.914], [0.26, 4.487, 20.197], [3.52, 5.902, 23.847], [5.066, 6.406, 18.584], [8.768, 8.304, 21.838], [5.271, 0.328, 22.03], [0.004, 0.338, 18.102], [3.744, 6.048, 16.322], [5.268, 5.578, 22.031], [6.776, 5.754, 16.573], [7.018, 9.714, 22.324], [1.527, 4.186, 18.0], [1.77, 7.049, 23.418], [5.052, 2.798, 19.579], [0.159, 5.873, 16.408], [10.323, 3.529, 16.571], [8.768, 0.327, 22.035], [1.887, 9.804, 18.263], [5.269, 1.799, 23.418], [6.97, 9.45, 20.204], [8.769, 1.8, 23.42], [5.268, 7.049, 23.42], [7.017, 5.903, 23.844], [3.276, 1.612, 19.513], [3.878, 0.021, 18.356], [6.629, 3.933, 19.969], [0.019, 0.652, 23.845], [1.77, 1.801, 23.418], [10.471, 7.207, 19.98], [10.497, 9.633, 20.096], [1.653, 8.42, 19.748], [7.017, 4.465, 22.32], [3.646, 9.153, 20.102], [0.02, 4.465, 22.319], [2.1, 6.749, 18.683], [7.226, 6.958, 19.981], [7.242, 8.149, 15.922], [8.753, 8.389, 19.66], [1.772, 5.579, 22.028], [8.665, 6.409, 16.069], [3.515, 8.343, 23.79], [8.768, 3.053, 21.836], [3.419, 5.241, 18.206], [8.976, 7.111, 14.189], [2.062, 6.767, 14.281], [5.736, 1.188, 18.562], [3.949, 0.389, 16.431], [9.189, 1.886, 17.314], [0.119, 5.766, 13.735], [6.9, 8.234, 13.81], [3.351, 2.455, 15.852], [4.373, 3.498, 17.671], [3.777, 10.064, 14.269], [7.285, 5.338, 18.644], [2.206, 4.211, 15.138], [1.999, 1.152, 11.298], [0.3, 1.688, 19.486], [2.092, 0.915, 14.508], [7.42, 0.722, 17.154], [4.651, 1.801, 14.211], [8.757, 2.785, 13.601], [3.406, 7.01, 12.546], [6.752, 1.957, 12.478]]}, "structure_after_r2SCAN": {"cell_angstrom": [10.5, 10.5, 29.0], "elements": "Si O O O O O O O O O Si Si O Si O O O O O Si O O Si Si Si O O Si O O O O O Si Si Si Si O O O Si O Si O O Si O Si O O O O O O O Si Si O O Si O Si Si O O Si O O O O O Si Hf Hf O Hf Hf O O O Hf O Hf O O O O O O O O O O O Hf Hf O O O O O O O O O O O Hf O O O Hf O Hf Hf O Hf O O Hf O Hf Hf O O Hf O O Hf O O Hf Hf O Hf O O O Hf O Hf O O Hf O O O O O Y Y Lu O Y Lu O O O O Y O Lu Lu O", "tags": "01001000000011111010000110011010001111010101011010101011001001100001111011121212221222222221112211222112122112121211121212221112211121211112122111111111111111111111", "positions_angstrom": [[1.001, 0.464, 6.149], [1.135, 9.614, 10.007], [0.733, 9.462, 5.522], [10.414, 1.648, 5.807], [-0.106, 10.346, 15.977], [9.079, 9.995, 8.486], [3.467, 5.588, 7.361], [7.79, 6.24, 5.161], [2.524, 7.428, 5.536], [0.857, 7.606, 7.474], [3.625, 1.691, 6.612], [9.263, 5.832, 5.743], [5.862, 10.337, 13.655], [2.437, 10.192, 10.896], [7.132, 1.763, 14.948], [6.322, 4.241, 11.234], [7.556, 6.654, 11.318], [1.061, 4.887, 7.71], [9.955, 1.733, 12.356], [0.24, 6.236, 8.103], [2.949, 3.075, 7.099], [9.174, 3.035, 7.84], [0.988, 7.881, 5.871], [7.777, 5.059, 11.127], [2.841, 5.688, 14.856], [4.939, 6.402, 5.212], [7.831, 2.153, 5.782], [0.478, 1.976, 11.177], [0.362, 6.073, 9.716], [4.55, 7.909, 7.293], [5.114, 1.94, 10.149], [6.599, 3.22, 7.84], [0.977, 0.293, 7.754], [2.572, 4.368, 7.973], [5.991, 1.43, 13.859], [0.09, 10.492, 9.053], [1.355, 4.976, 10.516], [7.275, 9.024, 10.346], [10.41, 6.859, 5.151], [5.444, 7.886, 12.056], [3.802, 6.824, 6.328], [7.673, 2.363, 10.069], [9.294, 2.764, 6.217], [8.167, 4.804, 9.556], [5.089, 1.95, 5.945], [6.429, 7.698, 10.813], [2.655, 4.473, 9.595], [7.906, 3.385, 8.817], [8.986, 4.518, 14.994], [3.947, 0.714, 7.846], [2.742, 9.297, 12.23], [9.305, 6.053, 7.368], [10.315, 1.362, 9.82], [6.349, 5.993, 7.322], [1.746, 5.825, 11.82], [6.337, 2.63, 10.956], [7.565, 9.588, 8.816], [6.233, 4.165, 5.386], [8.829, 4.622, 12.254], [6.339, 5.727, 5.716], [6.504, 0.295, 8.591], [4.907, 0.624, 9.163], [0.634, 1.114, 15.374], [2.498, 0.951, 5.701], [7.126, 8.416, 7.797], [6.422, 2.822, 6.253], [9.533, 4.225, 5.491], [0.662, 3.58, 10.931], [5.578, 7.123, 9.577], [4.036, 5.55, 13.79], [3.922, 10.182, 10.102], [5.906, 7.376, 8.028], [1.334, 3.107, 19.706], [-0.134, 5.901, 18.533], [8.468, 9.934, 18.104], [8.454, 7.169, 23.351], [5.263, 8.184, 19.765], [1.45, 8.423, 21.767], [4.944, 9.008, 17.868], [1.454, 0.448, 21.961], [3.203, 9.835, 22.25], [4.953, 8.423, 21.769], [5.206, 7.459, 16.499], [-0.294, 6.019, 23.774], [3.203, 3.212, 23.722], [8.453, 5.696, 21.965], [-0.297, 8.459, 23.723], [4.951, 3.173, 21.765], [6.699, 3.211, 23.721], [6.702, 8.462, 23.726], [3.204, 0.772, 23.775], [8.821, 4.607, 17.797], [3.215, 4.4, 20.024], [1.172, 1.965, 16.742], [3.203, 4.584, 22.25], [-0.297, 9.834, 22.253], [8.636, 7.132, 17.987], [4.594, 8.199, 14.714], [-0.296, 3.211, 23.72], [6.702, 0.772, 23.78], [1.454, 3.174, 21.765], [10.157, 2.314, 14.878], [-0.036, 4.595, 20.118], [3.204, 6.021, 23.778], [4.798, 6.504, 18.53], [8.452, 8.423, 21.769], [4.955, 0.448, 21.961], [-0.25, 0.418, 18.034], [3.472, 6.175, 16.298], [4.952, 5.698, 21.962], [6.489, 5.833, 16.49], [6.703, 9.834, 22.255], [1.257, 4.294, 17.931], [1.455, 7.168, 23.349], [4.771, 2.904, 19.541], [-0.084, 6.004, 16.343], [10.088, 3.593, 16.544], [8.452, 0.447, 21.966], [1.632, 9.906, 18.2], [4.954, 1.919, 23.349], [6.666, 9.566, 20.12], [8.453, 1.92, 23.35], [4.952, 7.169, 23.351], [6.701, 6.022, 23.775], [3.002, 1.733, 19.472], [3.605, 0.137, 18.312], [6.345, 4.048, 19.927], [-0.296, 0.772, 23.776], [1.454, 1.921, 23.348], [10.185, 7.327, 19.923], [10.207, 9.75, 20.015], [1.367, 8.533, 19.689], [6.702, 4.585, 22.25], [3.356, 9.28, 20.044], [-0.296, 4.585, 22.25], [1.824, 6.852, 18.656], [6.932, 7.074, 19.91], [7.009, 8.243, 15.93], [8.463, 8.489, 19.592], [1.456, 5.699, 21.959], [8.411, 6.455, 16.035], [3.199, 8.462, 23.72], [8.452, 3.173, 21.767], [3.146, 5.357, 18.169], [8.75, 7.169, 14.166], [1.892, 6.888, 14.238], [5.464, 1.298, 18.541], [3.743, 0.535, 16.394], [8.951, 1.953, 17.239], [-0.041, 5.862, 13.768], [6.787, 8.374, 13.823], [3.16, 2.595, 15.794], [4.125, 3.624, 17.621], [3.616, 10.192, 14.258], [6.98, 5.446, 18.584], [1.961, 4.331, 15.072], [1.96, 1.214, 11.281], [0.043, 1.801, 19.383], [1.928, 1.035, 14.443], [7.148, 0.828, 17.136], [4.51, 1.934, 14.188], [8.639, 2.84, 13.544], [3.353, 7.116, 12.56], [6.636, 2.033, 12.453]]}, "run_times": ["melt and quench of 2 cells with the learned potential PET-MAD, 64 runs (164 atoms): 2,047 to 5,212 s each on 4 vCPUs (AMD EPYC, Intel Xeon).", "r²SCAN relaxation, 128 runs (164 atoms): 135 to 1,045 s each on 16 vCPUs (AMD EPYC, Intel Xeon).", "HSE06 single point, 4 runs (164 atoms): 810 to 1,024 s each on 16 vCPUs (Intel Xeon)."]}